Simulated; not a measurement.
{"formula": "Ca2BiPdO6", "space_group": "P2_1/c", "property": "orbital make-up of the electronic states", "method": {"name": "r²SCAN, with Löwdin's projections of the states", "program": "our DFT code", "known_error": "In our tests on 61 crystals, our DFT code and VASP agreed within 0.05 eV on a centre and 1 point on a share nine times in ten, but another choice of orbitals often changes a share by 10 to 60% of itself, and typically moves a centre by 0.1 eV, or by 0.3 for an early metal's d and 0.7 for a metal's p."}, "notes": ["Our DFT code projects the states on free atoms' orbitals, made orthogonal by Löwdin's method, and our own script averages over energy, so counts and shares are approximate.", "A shell's centre is the mean energy of the middle 80% of its filled states, over all its element's atoms, and its marks are the means around their 10% and 90% points. Its count includes its share of the bonds, so a formally empty shell has one too.", "What a shell has below the lowest energy that is counted, as in the 2s bands of N, O and F, is left out, so its count can be short.", "Energies are from the Fermi level, and states are counted down to −12 eV, or −17 for Bi 6s. A shell may have gaps between its marks, so its centre is a mean and needn't be a level. Weight in a distant band can pull a mark far out, and the centre too.", "Densities of states are of both spins, and are converged to about 5%, except beside narrow peaks and in dips. Those at the Fermi level are averaged over about 0.1 eV, so beside a steep edge they take in its tail.", "The rest of the states lies in shells that aren't named, such as most elements' outer s, or in no orbital, as between the atoms. Most metals' empty p shells aren't projected on, so their neighbours' counts and shares take in part of that weight.", "The empty d shell of Ca is projected on for the shares, and not for the counts.", "The d shell of Ca is wide enough to take in part of the neighbours' states, so its weight at the Fermi level can be too high.", "These states are calculated without spin–orbit coupling, which would split Bi 6p."], "structure": {"cell": {"a": 5.558, "b": 5.783, "c": 9.622, "beta": 124.31}, "sites": [["Ca", "4e", 0.2711, 0.0615, 0.7523], ["Bi", "2a", 0, 0, 0], ["Pd", "2d", 0.5, 0, 0.5], ["O", "4e", 0.1456, 0.0463, 0.2595], ["O", "4e", 0.263, 0.6939, 0.0594], ["O", "4e", 0.371, 0.2052, 0.0576]], "relaxed_in": "r²SCAN", "starting_structure": "a calculated one from the Alexandria database"}, "values": {"filled_shells": {"Bi 6s": {"electrons_per_atom": 1.2, "centre_eV": -9.65, "lower_mark_eV": -10.5, "upper_mark_eV": -1.9}, "Bi 6p": {"electrons_per_atom": 1.2, "centre_eV": -5.39, "lower_mark_eV": -6.6, "upper_mark_eV": -2.8}, "Pd 4d": {"electrons_per_atom": 8.0, "centre_eV": -4.03, "lower_mark_eV": -6.3, "upper_mark_eV": -1.3}, "O 2p": {"electrons_per_atom": 5.1, "centre_eV": -3.38, "lower_mark_eV": -6.0, "upper_mark_eV": -1.7}}, "states_at_the_fermi_level_per_eV_per_atom": 0.23, "mean_states_per_eV_per_atom_in_ranges_from_the_fermi_level": {"−1.5 to 0 eV": 0.25, "−0.3 to 0 eV": 0.32, "0 to 0.3 eV": 0.18, "0 to 1.5 eV": 0.21}, "shares_at_the_fermi_level_percent": {"O 2p": 53, "Pd 4d": 25, "Bi 6s": 12, "Ca 3d": 2, "Bi 6p": 1, "the rest": 7}, "states_at_the_fermi_level_per_eV_per_atom_of_its_element": {"Ca 3d": 0.023, "Bi 6s": 0.27, "Bi 6p": 0.024, "Pd 4d": 0.56, "O 2p": 0.2}}, "ground_state": {"method": "r²SCAN", "program": "our DFT code", "energy_above_hull_meV_per_atom": 45, "magnetic_order": "none"}, "notes_on_the_results": {"notes": ["Within 1.5 eV of the Fermi level the density of states, per eV and atom and averaged over about 0.1 eV, is highest (0.85) at the lower end of that range. Unaveraged, it is under 0.002, as in a gap or a very light band, from about −0.98 to −0.33 eV."]}, "run_times": {"this_property": ["Our DFT code, r²SCAN single point with density of states, 2 runs (20 atoms, 210 k-points, 1,296-point k-mesh for the density of states): 65 s to 1.7 min each on 16 vCPUs.", "Of these, the runs added for the analysis of the shells (methods run: r²SCAN) used 17 vCPU-minutes.", "Of these, the runs added for the analysis of the Fermi level (methods run: r²SCAN) used 27 vCPU-minutes.", "A calculation may also rest on runs that weren't added for it."]}}